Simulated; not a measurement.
{"formula": "V5(PO4)2(P2O7)2", "space_group": "P2_1/c", "property": "relaxed structure and formation energy", "method": {"name": "r²SCAN+U (U = 1 eV on V)", "program": "dft", "known_error": "On oxides and halides with a U in our tests, it missed measured formation enthalpies by 0.03 eV per atom and volumes by 1% on average. Its competing phases and elements may have used any of our builds. Put on one zero, their energies agreed within 0.13 meV per atom in nine of ten, but about one magnetic run in fifty ended in another state."}, "notes": ["A learned potential took the relaxation's first steps, and DFT finished it. No distortion of lower symmetry was looked for, except any that an order of spins or orbitals brings, so the crystal may be unstable against one.", "The hull is built from a list of measured and predicted phases of these elements, in the same method. Most of those were relaxed by a learned potential and then loosely by DFT, which in a few left the potential's cell as it was.", "The energies of the metals with a U, and of O₂, F₂ and Cl₂, each have a shift that is fitted to measured formation enthalpies.", "The states at the Fermi level are averaged over about 0.1 eV.", "A label such as V1 counts that element's sites, in the structure's order.", "The formation energy is relative to V's fitted energy, black P (measured enthalpies usually start from red P or else from white P, which lies higher) and O₂'s fitted energy.", "Our list of phases has no other structure of this formula, so none was compared.", "The relaxed crystal is itself among the listed phases, one from the Materials Project.", "r²SCAN+U can choose the wrong magnetic order, or give one to a crystal that really has none."], "caution": "Some of these results are doubtful; see the notes after them.", "structure": {"cell": {"a": 12.627, "b": 6.59, "c": 10.408, "beta": 104.04}, "sites": [["V", "2a", 0, 0, 0], ["V", "4e", 0.1374, 0.2545, 0.2869], ["V", "4e", 0.3329, 0.0083, 0.805], ["P", "4e", 0.0869, 0.7352, 0.7786], ["P", "4e", 0.2592, 0.1136, 0.0747], ["P", "4e", 0.4188, 0.6967, 0.5967], ["O", "4e", 0.0012, 0.2053, 0.858], ["O", "4e", 0.0033, 0.714, 0.3639], ["O", "4e", 0.1489, 0.5431, 0.8233], ["O", "4e", 0.1609, 0.5825, 0.2724], ["O", "4e", 0.1641, 0.5296, 0.5542], ["O", "4e", 0.2456, 0.2168, 0.6701], ["O", "4e", 0.2738, 0.1923, 0.9409], ["O", "4e", 0.3689, 0.4925, 0.646], ["O", "4e", 0.3704, 0.6303, 0.1591], ["O", "4e", 0.3842, 0.6983, 0.4472], ["O", "4e", 0.4593, 0.1764, 0.8475]], "relaxed_in": "r²SCAN+U (U = 1 eV on V)", "before_relaxation": {"source": "a calculated one from the Materials Project", "space_group": "P2_1/c", "cell": {"a": 12.897, "b": 6.668, "c": 10.465, "beta": 104.1}, "sites": [["V", "2a", 0, 0, 0], ["V", "4e", 0.1364, 0.2498, 0.288], ["V", "4e", 0.3363, 0.0117, 0.8029], ["P", "4e", 0.0876, 0.7415, 0.7756], ["P", "4e", 0.2589, 0.1092, 0.0738], ["P", "4e", 0.4177, 0.7029, 0.5911], ["O", "4e", 0.0006, 0.2102, 0.8605], ["O", "4e", 0.0046, 0.7094, 0.3613], ["O", "4e", 0.1484, 0.5506, 0.8221], ["O", "4e", 0.1601, 0.5763, 0.2683], ["O", "4e", 0.1631, 0.5289, 0.5514], ["O", "4e", 0.2486, 0.2249, 0.673], ["O", "4e", 0.274, 0.1901, 0.9402], ["O", "4e", 0.3664, 0.5027, 0.6431], ["O", "4e", 0.3721, 0.6192, 0.15], ["O", "4e", 0.3852, 0.6998, 0.4411], ["O", "4e", 0.462, 0.1804, 0.8516]]}}, "values": {"formation_energy_eV_per_atom": -2.511, "energy_above_hull_meV_per_atom": 31, "band_gap_eV": 0.0, "states_at_fermi_level_per_eV_per_atom": 0.26, "unenhanced_sommerfeld_coefficient_mJ_per_K2_per_mol_of_atoms": 0.6, "density_g_per_cm3": 3.13, "volume_Å3_per_atom": 12.73, "magnetic_order": "ferrimagnetic", "kind_of_order_is_decided_in_this_method": false, "net_moment_μB_per_formula_unit": 3.0, "dimensions_of_bonding": 3, "is_polar": false, "nearest_neighbours_Å": {"P–O": 1.5, "V–O": 1.9}, "neighbours": {"V1": "6 O (4 at 2.01 and 2 at 2.02 Å) [VO₆ octahedron, angles 85 to 95°]", "V2": "6 O at 2.00 to 2.19 Å [VO₆ octahedron, angles 70 to 108°]", "V3": "6 O at 1.90 to 2.20 Å [VO₆ octahedron, uneven bonds, angles 75 to 100°]", "P1, P2 and P3": "4 O at 1.50 to 1.62 Å", "O1, O2, O4, O6 and O7": "1 P at 1.53 to 1.59 Å and 2 V at 2.01 to 2.20 Å", "O3, O5, O9, O10 and O11": "1 P at 1.50 to 1.51 Å and 1 V at 1.90 to 2.02 Å (P–O–V 135 to 154°)", "O8": "2 P at 1.57 and 1.62 Å (126° apart)"}, "shortest_distances_of_other_pairs_Å": {"V–V": 2.89}, "lowest_mixture_of_other_formulas": [{"formula": "VPO4", "space_group": "Cmcm", "share_of_atoms": 0.836, "formation_energy_eV_per_atom": -2.574, "structure_is_from": "the Materials Project"}, {"formula": "VP3O9", "space_group": "Cc", "share_of_atoms": 0.158, "formation_energy_eV_per_atom": -2.471, "structure_is_from": "the Materials Project"}, {"formula": "P", "share_of_atoms": 0.006}], "energy_above_that_mixture_meV_per_atom": 31}, "notes_on_the_results": {"notes": ["Through its 6 O, V1 shares corners with 4 V (V–O–V 118 to 121°) and 6 P. Through its 6 O, V2 shares a face with 1 V, an edge with 1 P, and corners with 2 V (V–O–V 118 to 121°) and 4 P. Through its 6 O, V3 shares a face with 1 V, and corners with 6 P. Through its 4 O, P1 shares an edge with 1 V, and corners with 5 V. Through its 4 O, P2 shares corners with 5 V and 1 P (P–O–P 126°). Through its 4 O, P3 shares corners with 3 V and 1 P (P–O–P 126°).", "The magnetic order is undecided, since the lowest states are too close to rank with confidence.", "Occupations of the d shells' natural orbitals, out of 1 for each spin, with U = 1 eV on V: V1, majority 0.99 × 2, 0.26, 0.23, 0.20 and minority 0.19, 0.18, 0.08, 0.06, 0.05; V2, majority 0.99, 0.98, 0.51, 0.20, 0.18 and minority 0.16, 0.15, 0.06, 0.05, 0.04; V3, majority 0.99, 0.98, 0.22, 0.20, 0.15 and minority 0.19, 0.18, 0.10, 0.07, 0.06.", "The electrons with a U may settle in several states, and this is the lowest that a search found in this cell.", "Any gap is under 0.05 eV. Its Fermi level lies about 0.1 eV above a gap of about 0.8 eV, with 2 electrons between them for every 66 atoms, and about 0.6 eV below a gap of about 1.1 eV, with 8 holes between them for every 66 atoms.", "The crystal comes out as a metal with its U, which suits insulators: a U favours moments, and an order of charges or orbitals that would open a gap can be missed."]}, "run_times": {"relaxation_and_ground_state": ["The learned potential PET-OMat, first guess at the structure, which DFT may not use (66 atoms): 16 s on 4 vCPUs (Intel Xeon).", "r²SCAN+U single point, 90 runs: from 10 s (66 atoms, 9 k-points, spin-polarised, light settings) to 6.9 min (66 atoms, 120 k-points, spin-polarised) on 16 vCPUs, summing to 2.9 h.", "r²SCAN+U search for the lowest filling of the orbitals, 2 runs (66 atoms, 4 k-points, spin-polarised, light settings): 42 s to 11 min each on 16 vCPUs.", "r²SCAN+U relaxation, 8 runs (spin-polarised): from 2.4 min (66 atoms, 50 k-points, 10 steps) to 14 min (66 atoms, 50 k-points, 12 steps) on 16 vCPUs, summing to 51 min.", "r²SCAN+U single point with band energies, 2 runs (66 atoms, 120 k-points, spin-polarised): 2.6 min (bands at 15 k-points) and 3.4 min (bands at 98 k-points) on 16 vCPUs (AMD EPYC).", "Together these used 65 vCPU-hours."]}}